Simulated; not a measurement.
{"formula": "BaMnO2Se", "space_group": "Cmcm", "property": "phonon spectrum", "method": {"name": "harmonic phonons by finite displacements in r²SCAN", "program": "The DFT code for the forces and phonopy 4.13 for the interpolation, with our own scripts for the force constants and sums", "known_error": "In our tests of r²SCAN on magnetic insulators, mostly with a U, the highest optical frequency at Γ, without any longitudinal shift, was typically 1% from the measured one and at worst 35% (17 crystals), and the entropy, which lacks the spins' part, up to 22% too low (4)."}, "notes": ["The force constants are from frozen waves at 6 distinct wavevectors, on a superlattice that is at least 10 Å across.", "Its magnetic state has less symmetry than its space group, as has any distortion that comes with it, which can split modes, and where it makes two kinds of one named point, the softer is listed.", "The sums over the modes are given whether or not the crystal survives to each temperature, and leave out anharmonicity, thermal expansion and the spins' part.", "An instability between the calculated wavevectors could be missed, as could a weak one to a uniform strain.", "The Debye temperature is that of a Debye spectrum with the same mean frequency, and can lie far from the usual one, which rests on the sound waves.", "The dispersion's lines are in the reciprocal axes of the conventional cell, and run from Γ up to the wave that doubles the primitive cell. A point with * is interpolated, which is least sure for the lowest branches, and can make a real mode imaginary. The moments make some equivalent directions unlike. Each line is only one of those, and its indices don't say which. Without the LO–TO splitting, its longitudinal modes may be too low at ζ = 0, and any interpolated point is less sure.", "Wavevectors q are in the reciprocal axes of the conventional cell. After ≡ comes the shortest equivalent one.", "The remaining notes are on the crystal's structure and ground state.", "r²SCAN can choose the wrong magnetic order, or give one to a crystal that really has none."], "caution": "Some of these results are doubtful; see the notes after them.", "values": {"has_imaginary_modes": false, "highest_frequency_cm-1": 676, "optical_frequencies_at_gamma_cm-1": [47, 70, 78, 100, 102, 107, 124, 129, 137, 140, 155, 222, 232, 234, 243, 259, 275, 346, 388, 446, 468, 490, 507, 593, 618, 622, 638], "frequencies_at_zone_boundary_cm-1": {"q = (1, 0, 0) ≡ (0, 1, 0)": [28, 37, 62, 64, 64, 65, 98, 99, 108, 118, 130, 138, 152, 155, 220, 231, 233, 238, 260, 274, 363, 388, 445, 468, 490, 508, 593, 620, 625, 648], "q = (1, 0, 1/2) ≡ (0, 1, 1/2)": [34, 35, 64, 64, 94, 94, 102, 103, 119, 122, 135, 135, 183, 185, 229, 234, 235, 236, 265, 274, 326, 341, 490, 491, 550, 555, 586, 602, 630, 649], "q = (1/2, 1/2, 0)": [41, 54, 58, 62, 65, 89, 112, 112, 114, 118, 122, 137, 144, 154, 222, 234, 239, 244, 262, 274, 348, 387, 446, 474, 490, 514, 586, 614, 634, 660], "q = (0, 0, 1/2)": [64, 64, 72, 73, 84, 86, 92, 92, 120, 122, 135, 135, 183, 185, 228, 235, 236, 237, 264, 272, 325, 341, 490, 492, 551, 556, 585, 600, 638, 659], "q = (1/2, 1/2, 1/2)": [64, 64, 74, 75, 96, 96, 108, 110, 119, 121, 124, 125, 183, 185, 232, 234, 236, 240, 265, 273, 322, 338, 491, 493, 570, 574, 575, 585, 612, 637]}, "dispersion_cm-1": {"(ζ, 0, 0)": {"ζ = 0": [0, 0, 0, 47, 70, 78, 100, 102, 107, 124, 129, 137, 140, 155, 222, 232, 234, 243, 259, 275, 346, 388, 446, 468, 490, 507, 593, 618, 622, 638], "ζ = 1/2*": [40, 46, 60, 69, 74, 83, 107, 111, 116, 119, 122, 137, 145, 156, 222, 234, 236, 246, 262, 274, 348, 387, 446, 474, 490, 514, 586, 614, 635, 658], "ζ = 1": [28, 37, 62, 64, 64, 65, 98, 99, 108, 118, 130, 138, 152, 155, 220, 231, 233, 238, 260, 274, 363, 388, 445, 468, 490, 508, 593, 620, 625, 648]}, "(0, ζ, 0)": {"ζ = 0": [0, 0, 0, 47, 70, 78, 100, 102, 107, 124, 129, 137, 140, 155, 222, 232, 234, 243, 259, 275, 346, 388, 446, 468, 490, 507, 593, 618, 622, 638], "ζ = 1/2*": [23, 27, 42, 50, 67, 72, 98, 105, 111, 119, 130, 137, 144, 155, 221, 232, 234, 241, 260, 274, 355, 388, 446, 468, 490, 507, 593, 621, 621, 643], "ζ = 1": [28, 37, 62, 64, 64, 65, 98, 99, 108, 118, 130, 138, 152, 155, 220, 231, 233, 238, 260, 274, 363, 388, 445, 468, 490, 508, 593, 620, 625, 648]}, "(0, 0, ζ)": {"ζ = 0": [0, 0, 0, 47, 70, 78, 100, 102, 107, 124, 129, 137, 140, 155, 222, 232, 234, 243, 259, 275, 346, 388, 446, 468, 490, 507, 593, 618, 622, 638], "ζ = 1/4*": [33, 36, 55, 76, 77, 91, 102, 105, 118, 130, 131, 137, 156, 161, 224, 233, 237, 241, 241, 293, 329, 365, 470, 493, 523, 531, 582, 600, 611, 670], "ζ = 1/2": [64, 64, 72, 73, 84, 86, 92, 92, 120, 122, 135, 135, 183, 185, 228, 235, 236, 237, 264, 272, 325, 341, 490, 492, 551, 556, 585, 600, 638, 659]}}, "density_of_states": {"bin_width_cm-1": 40, "percent_of_modes": [2, 12, 17, 13, 2, 13, 6, 3, 4, 2, 0, 3, 6, 3, 6, 5, 3]}, "mean_frequency_cm-1": 270, "mean_frequency_by_element_cm-1": {"Ba": 93, "Mn": 298, "O": 415, "Se": 127}, "debye_temperature_of_the_mean_frequency_K": 517, "widest_gap_cm-1": 57, "branch_groups": [{"branches": 19, "range_cm-1": [0, 265], "kinetic_energy_percent": {"Ba": 32, "Se": 31, "O": 22, "Mn": 16}}, {"branches": 1, "range_cm-1": [272, 301], "kinetic_energy_percent": {"Mn": 65, "O": 23, "Se": 12}}, {"branches": 2, "range_cm-1": [315, 388], "kinetic_energy_percent": {"Mn": 53, "O": 46}}, {"branches": 8, "range_cm-1": [445, 676], "kinetic_energy_percent": {"O": 84, "Mn": 16}}], "zero_point_energy_meV_per_atom": 50.2, "vibrational_free_energy_meV_per_atom": {"50 K": 50, "100 K": 46, "200 K": 30, "298 K": 5, "600 K": -109, "1000 K": -319}, "vibrational_entropy_J_per_K_mol_atoms": {"50 K": 3.6, "100 K": 9.9, "200 K": 20.3, "298 K": 28.1, "600 K": 43.8, "1000 K": 56.2}, "isochoric_heat_capacity_J_per_K_mol_atoms": {"50 K": 6.3, "100 K": 12.0, "200 K": 18.0, "298 K": 20.9, "600 K": 23.7, "1000 K": 24.5}, "isochoric_specific_heat_at_298_K_J_per_g_K": 0.344, "mean_on_site_force_constant_N_per_m": {"Ba": 81, "Mn": 375, "O": 192, "Se": 91}, "rms_displacement_along_one_axis_at_298_K_Å": {"Ba": 0.107, "Mn": 0.088, "O": 0.108, "Se": 0.114}, "rms_displacement_along_one_axis_at_0_K_Å": {"Ba": 0.04, "Mn": 0.04, "O": 0.06, "Se": 0.046}, "rms_displacement_by_axis_at_298_K_Å": {"Ba": {"a": 0.083, "b": 0.121, "c": 0.112}, "Mn": {"a": 0.075, "b": 0.108, "c": 0.076}, "O": {"a": 0.081, "b": 0.142, "c": 0.09}, "Se": {"a": 0.103, "b": 0.109, "c": 0.128}}}, "structure": {"cell": {"a": 6.229, "b": 12.213, "c": 5.433}, "sites": [["Ba", "4c", 0, 0.1302, 0.25], ["Mn", "4c", 0, 0.5194, 0.25], ["O", "8e", 0.2977, 0, 0], ["Se", "4c", 0, 0.7141, 0.25]], "relaxed_in": "r²SCAN", "starting_structure": "a calculated one from the Alexandria database"}, "ground_state": {"method": "r²SCAN", "program": "dft", "energy_above_hull_meV_per_atom": 99, "magnetic_order": "antiferromagnetic"}, "notes_on_the_results": {"notes": ["No Born charges could be had, so the LO–TO splitting is left out near Γ, and the top of each band of modes may be too low. So may the highest frequency, and any gap between the bands may be too wide or not be real.", "The zone's boundary is listed only where a wave doubles the cell. The softest mode there has 34% of its kinetic energy on Mn, 32% on O and 27% on Ba, and moves the atoms mostly along c. O moves furthest.", "The forces are those of its calculated antiferromagnetic order at 0 K.", "The remaining notes are on the crystal's structure and ground state.", "The crystal's relaxation moved far from the starting structure.", "Without a U, the gap in r²SCAN of a compound with moments on an open d shell can be several times too narrow."]}, "run_times": {"this_property": ["r²SCAN single point, 79 runs (spin-polarised): from 25 s (20 atoms, 128 k-points) to 1.8 min (40 atoms, 64 k-points) on 16 vCPUs (AMD EPYC), summing to 81 min.", "PBEsol+U single point, 4 runs (20 atoms, spin-polarised): from 10 s (18 k-points, light settings) to 19 s (24 k-points) on 4 vCPUs (AMD EPYC), summing to 58 s.", "PBEsol+U single point (20 atoms, 240 k-points, spin-polarised): 36 s on 16 vCPUs (AMD EPYC).", "PBEsol+U search for the lowest filling of the orbitals, 2 runs (20 atoms, 9 k-points, spin-polarised, light settings): 13 to 24 s each on 4 vCPUs (AMD EPYC).", "PBEsol+U relaxation, 2 runs (20 atoms, spin-polarised): 20 s (96 k-points, 2 steps) and 25 s (48 k-points, 8 steps) on 16 vCPUs (AMD EPYC).", "PBEsol+U single point with band energies, 2 runs (20 atoms, 240 k-points, spin-polarised): 39 s (bands at 40 k-points) and 73 s (bands at 169 k-points) on 16 vCPUs (AMD EPYC).", "phonopy, phonon spectrum and thermal properties from given force constants (10 atoms): 2 s on 4 vCPUs (AMD EPYC).", "phonopy, phonon density of states from given force constants (10 atoms): 2 s on 4 vCPUs (AMD EPYC).", "phonopy, phonon dispersion from given force constants (10 atoms): 2 s on 4 vCPUs (AMD EPYC).", "Together these used 23 vCPU-hours."]}}